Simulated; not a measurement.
{"formula": "AgCrTiS4", "space_group": "I2_12_12_1", "property": "magnetic ordering temperature, exchange couplings and magnons", "method": {"name": "r²SCAN fit to collinear orders' energies, with a classical Monte Carlo", "program": "The DFT code and UppASD 6.0.2", "known_error": "On insulators in our tests, it came within a quarter of the measured ordering temperature for 8 of 17, and was mostly too high."}, "notes": ["The couplings are from the energies of collinear orders, with the relaxed crystal held. 15 runs were made, in cells of up to 28 atoms. The k-meshes have 32 to 72 points.", "The magnons are from linear spin-wave theory without anisotropy.", "The Curie–Weiss temperature is much rougher than an ordering temperature, and can have the wrong sign where couplings compete.", "A coupling's neighbours are the number of such pairs that an atom of its first site has, on average.", "With the same couplings, quantum spins S would have mean-field and Curie–Weiss temperatures (S + 1)/S times as large as these classical ones.", "For Cr, Mn, Fe and Ni, r²SCAN's couplings are about 1.2 to 2.2 times too strong (judging by Alaei et al., arXiv:2504.15764). Classical spins order too low, which partly hides that in the temperature.", "The remaining notes are on the crystal's structure and ground state.", "r²SCAN can choose the wrong magnetic order, or give one to a crystal that really has none."], "caution": "The crystal's structure or ground state is in some doubt; see the notes after the results.", "values": {"neel_temperature_K": 59, "mean_field_temperature_K": 114, "curie_weiss_temperature_K": 65, "model_keeps_the_order": true, "magnon_bandwidth_meV": 38, "fastest_magnon_speed_km_per_s": 4.5, "slowest_magnon_speed_km_per_s": 2.3, "mean_spins_with_what_they_induce_μB": {"Cr": 3.0}, "chief_couplings": [{"pair": "Cr–Cr", "distance_Å": 3.66, "neighbours": 2, "spins": "parallel", "J_meV": 12.8}, {"pair": "Cr–Cr", "distance_Å": 6.23, "neighbours": 2, "spins": "opposed", "J_meV": 0.34}, {"pair": "Cr–Cr", "distance_Å": 7.24, "neighbours": 4, "spins": "opposed", "J_meV": -1.3}, {"pair": "Cr–Cr", "distance_Å": 7.24, "neighbours": 4, "spins": "opposed", "J_meV": -0.5}, {"pair": "Cr–Cr", "distance_Å": 7.32, "neighbours": 2, "spins": "parallel", "J_meV": -1.2}]}, "structure": {"cell": {"a": 7.219, "b": 7.321, "c": 10.19}, "sites": [["Ag", "4c", 0, 0.25, 0.1274], ["Cr", "4a", 0.4984, 0, 0.25], ["Ti", "4b", 0.25, 0.7665, 0], ["S", "8d", 0.0031, 0.4764, 0.5114], ["S", "8d", 0.2201, 0.2516, 0.7376]], "relaxed_in": "r²SCAN", "starting_structure": "a calculated one from the Materials Project"}, "ground_state": {"method": "r²SCAN", "program": "dft", "energy_above_hull_meV_per_atom": 4, "magnetic_order": "antiferromagnetic"}, "notes_on_the_results": {"notes": ["They are fitted to E = −Σ J e·e over pairs of unit vectors, so a positive J favours parallel spins. There are 7 couplings, out to 7.3 Å, which take in those of longer bonds. Of the couplings, 2 are too small to tell from none, and taken as none. The fit misses the energies by 0.24 meV per spin, where those energies span 33 meV per spin.", "All of one atom's couplings add up to: Cr +29.5 meV. In such a sum each counts as positive where it favours this order. In the model, parallel spins lie 6.3 meV per spin above this order, with the structure held.", "In the model this order is stable against every small turn, so no spiral, canting or other order lies lower.", "The remaining notes are on the crystal's structure and ground state.", "Calculated moments can open a gap as narrow as this crystal's in one that is really a metal, as r²SCAN's do in TaSe₂, though a real gap may also be wider."]}, "run_times": {"this_property": ["r²SCAN single point, 13 runs (28 atoms, spin-polarised): from 16 s to 37 s (both of those: 32 k-points) on 16 vCPUs (AMD EPYC), summing to 5.7 min.", "r²SCAN single point, 2 runs (14 atoms, 72 k-points, spin-polarised): 30 to 34 s each on 4 vCPUs (AMD EPYC).", "UppASD, classical Heisenberg Monte Carlo temperature scan with the model's ground state and spin waves (4 spins and 28 couplings per cell, supercells of some thousands of spins): 23 s on 16 vCPUs (AMD EPYC).", "Together these used 1.7 vCPU-hours."]}}